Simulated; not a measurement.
{"formula": "C12H10N2", "space_group": "Pc", "property": "relaxed structure and formation energy", "method": {"name": "r²SCAN+rVV10", "program": "dft", "known_error": "On molecular and organic crystals with hydrogen in our tests, none with a Hubbard U, it put 14 formation energies 0.1 eV per atom below their measured enthalpies, and made volumes 5% too small, on average. Its competing phases and elements may have used any of our builds. Put on one zero, their energies agreed within 0.13 meV per atom in nine of ten, but about one magnetic run in fifty ended in another state."}, "notes": ["The hull is built from a list of measured and predicted phases of these elements, in the same method. Most of those were relaxed by a learned potential and then loosely by DFT, which in a few left the potential's cell as it was.", "The formation energy leaves out zero-point energy, which matters with so much hydrogen.", "The cohesive energy is relative to free atoms, and not to free molecules.", "An organic compound can lie far above the hull and still keep, since its bonds change only over high barriers.", "The groups are judged by their atoms' distances, and leave out bonds to metals.", "A label such as C1 counts that element's sites, in the structure's order.", "The formation energy is relative to graphite, H₂ molecules and N₂ molecules.", "Our list of phases has no other structure of this formula, so none was compared.", "In a crystal of molecules, the gap in r²SCAN+rVV10 was typically 35 to 45% narrower than by G₀W₀ in our tests."], "caution": "Some of these results are doubtful; see the notes after them.", "structure": {"cell": {"a": 7.307, "b": 5.376, "c": 13.189, "beta": 118.21}, "sites": [["C", "2a", 0, 0.0232, 0], ["C", "2a", 0.0914, -0.0017, 0.9292], ["C", "2a", 0.1724, 0.3822, 0.0777], ["C", "2a", 0.2336, 0.1786, 0.934], ["C", "2a", 0.2727, 0.3758, 0.0112], ["C", "2a", 0.33, 0.1547, 0.8598], ["C", "2a", 0.4803, 0.3062, 0.8642], ["C", "2a", 0.5637, 0.1063, 0.7166], ["C", "2a", 0.5841, 0.2962, 0.794], ["C", "2a", 0.6772, 0.1204, 0.6573], ["C", "2a", 0.7186, 0.4921, 0.8045], ["C", "2a", 0.8047, 0.3261, 0.6746], ["H", "2a", 0.0502, 0.1565, 0.3694], ["H", "2a", 0.2021, 0.5345, 0.1377], ["H", "2a", 0.2718, 0.003, 0.7978], ["H", "2a", 0.3779, 0.5257, 0.0195], ["H", "2a", 0.4634, -0.0521, 0.7043], ["H", "2a", 0.5337, 0.4569, 0.9268], ["H", "2a", 0.6716, -0.0281, 0.6003], ["H", "2a", 0.7381, 0.3572, 0.3638], ["H", "2a", 0.8954, 0.3447, 0.6294], ["H", "2a", 0.8879, 0.1139, 0.4964], ["N", "2a", 0.0373, 0.2095, 0.074], ["N", "2a", 0.8253, 0.4892, 0.2469]], "relaxed_in": "r²SCAN+rVV10", "before_relaxation": {"source": "a measured one from the Crystallography Open Database", "space_group": "Pc", "cell": {"a": 7.377, "b": 5.741, "c": 12.67, "beta": 115.92}, "sites": [["C", "2a", 0, 0.0008, 0], ["C", "2a", 0.0963, 0.0055, 0.9305], ["C", "2a", 0.149, 0.3549, 0.0833], ["C", "2a", 0.2216, 0.1873, 0.9322], ["C", "2a", 0.246, 0.3648, 0.0117], ["C", "2a", 0.3249, 0.1825, 0.8569], ["C", "2a", 0.4709, 0.3199, 0.8625], ["C", "2a", 0.5526, 0.1335, 0.7071], ["C", "2a", 0.5735, 0.3115, 0.7849], ["C", "2a", 0.6555, 0.1472, 0.6393], ["C", "2a", 0.7029, 0.4922, 0.7911], ["C", "2a", 0.7687, 0.3223, 0.6397], ["H", "2a", 0.0776, 0.1196, 0.3789], ["H", "2a", 0.1684, 0.4729, 0.1386], ["H", "2a", 0.2821, 0.0682, 0.7978], ["H", "2a", 0.3291, 0.4926, 0.0167], ["H", "2a", 0.4694, 0.005, 0.7006], ["H", "2a", 0.5145, 0.4346, 0.9213], ["H", "2a", 0.6435, 0.0215, 0.5891], ["H", "2a", 0.726, 0.3879, 0.346], ["H", "2a", 0.8287, 0.3279, 0.5878], ["H", "2a", 0.9158, 0.1255, 0.4956], ["N", "2a", 0.0229, 0.1687, 0.0725], ["N", "2a", 0.797, 0.4999, 0.2198]]}}, "values": {"formation_energy_eV_per_atom": 0.045, "energy_above_hull_meV_per_atom": 220, "cohesive_energy_eV_per_atom": 5.18, "band_gap_eV": 2.5, "gap_is_direct": false, "least_direct_gap_eV": 2.63, "density_g_per_cm3": 1.33, "volume_Å3_per_atom": 9.51, "magnetic_order": "none", "covalent_groups_of_non_metals_per_formula_unit": {"C12H10N2": 1}, "dimensions_of_bonding": 0, "is_polar": true, "nearest_neighbours_Å": {"C–H": 1.08, "C–N": 1.33, "C–C": 1.35}, "neighbours": {"C1, C3, C11 and C12": "1 H at 1.08 to 1.09 Å, 1 N at 1.33 to 1.34 Å and 1 C at 1.38 to 1.40 Å (N–C–C 123 to 125°)", "C2, C5, C6, C7, C8 and C10": "1 H at 1.08 to 1.09 Å and 2 C at 1.35 to 1.46 Å (C–C–C 119 to 128°)", "C4 and C9": "3 C at 1.40 to 1.46 Å", "H1, H2, H3, H4, H5, H6, H7, H8, H9 and H10": "1 C at 1.08 to 1.09 Å", "N1 and N2": "2 C at 1.33 to 1.34 Å (116 to 117° apart)"}, "lowest_mixture_of_other_formulas": [{"formula": "C", "share_of_atoms": 0.458}, {"formula": "NH3", "space_group": "P2_13", "share_of_atoms": 0.333, "formation_energy_eV_per_atom": -0.365, "structure_is_from": "the Materials Project"}, {"formula": "CH4", "space_group": "I-43m", "share_of_atoms": 0.208, "formation_energy_eV_per_atom": -0.258, "structure_is_from": "the Materials Project"}], "energy_above_that_mixture_meV_per_atom": 220}, "measured": ["Measured at 223 K: a = 7.377 Å, b = 5.741 Å, c = 12.670 Å and β = 115.92° (Chen et al., CrystEngComm, 2017; COD 7228079). The relaxed volume is 5.4% smaller. In the measured cell, the relaxed fractional coordinates put the farthest atom 0.44 Å from its measured place.", "Measured: volume 10.05 Å³/atom (223 K, diffraction)."], "notes_on_the_results": {"notes": ["DFT reaches this structure both by itself and after a learned potential has taken the relaxation's first steps. No distortion of lower symmetry was looked for, except any that an order of spins or orbitals brings, so the crystal may be unstable against one.", "The crystal's relaxation moved far from the starting structure.", "Its volume ends 5% smaller and its cell's b ends 6% shorter than in the measured structure from which it began. The calculation leaves out thermal and zero-point expansion.", "The strongest bonds, judged by their lengths, form separate C₁₂H₁₀N₂ groups, and the shortest contact between those is H–H at 2.04 Å. Between atoms other than H it is C–C at 3.31 Å.", "No moments survive from a start with parallel spins.", "The band gap is indirect, from Γ to the zone-boundary point k = (0, 0.5, 0). The least direct gap lies at the zone-boundary point k = (0, 0.5, 0). Here k is in the reciprocal axes of the conventional cell."]}, "run_times": {"relaxation_and_ground_state": ["The learned potential PET-MAD, first guess at the structure, which DFT may not use (48 atoms): 30 s on 4 vCPUs (AMD EPYC).", "r²SCAN+rVV10 single point, 2 runs (48 atoms, 18 k-points, spin-polarised): 15 to 16 s each on 16 vCPUs.", "r²SCAN+rVV10 relaxation, 5 runs (48 atoms): from 10 s (24 k-points, 2 steps) to 45 s (18 k-points, 14 steps) on 16 vCPUs, summing to 1.9 min.", "r²SCAN+rVV10 single point with band energies, 2 runs (48 atoms, 24 k-points): 7 s (bands at 18 k-points) and 28 s (bands at 77 k-points) on 16 vCPUs.", "Together these used 51 vCPU-minutes."]}}